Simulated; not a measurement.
{"title": "Dissociative adsorption, on Ru(0001), with a quarter layer of O in hcp hollows (2×2): Ru(dmbd)(CO)₃ dissociates at its bond to CO", "sort": "dissociative adsorption", "process": "Steps of this sort occur in chemical vapour and atomic layer deposition. These molecules and this surface are one of many combinations that were calculated for comparison, and need not be a working process.", "equation": "Ru(dmbd)(CO)₃ → Ru(dmbd)(CO)₂* + CO*", "notation": "A star marks what is bound to the surface. dmbd is 2,3-dimethylbutadiene and CO is carbonyl.", "surface": "Ru(0001), with a quarter layer of O in hcp hollows (2×2)", "molecules": ["Ru(dmbd)(CO)₃, tricarbonyl(2,3-dimethylbutadiene)ruthenium"], "series": [{"series": "on several surfaces: Ru(dmbd)(CO)₃ dissociates at its bond to CO", "what_changes": "the surface", "here": "Ru(0001), with a quarter layer of O in hcp hollows (2×2)"}], "method": {"slab": "The slab was cut from the bulk crystal, with 4 atomic layers. The lowest 2 are held at the bulk's places. The cell has r²SCAN+rVV10's own lattice constants. For this record DFT relaxed all but the 32 held atoms of the slab's 68 (Ru₆₄O₄), in a periodic cell of 10.79 by 10.79 Å at 120° (1.01 nm²) that is 25 Å high.", "dft": "Plane-wave PAW DFT in our DFT code, with a cutoff of 540 eV (around which the plane waves fade out), a 3×3 mesh of k-points shifted from Γ by 0.5 and 0.5 of a step, Gaussian smearing of 0.2 eV and a dipole correction. Each gas is one molecule in a box, at the same cutoff. Structures were converged on r²SCAN+rVV10's own forces, to 0.03 eV/Å unless a doubt says otherwise, by our optimiser, in which a learned potential only chooses the next point. Each energy is then a single point with a search for lower electronic states, magnetic ones included. The values in rev-vdW-DF2 and RPBE are such single points on r²SCAN+rVV10's structures, and not those methods' own minima or saddles. RPBE has no dispersion term, so can put a state that dispersion binds, as it does a large adsorbed molecule, far too high.", "search": "Paths were searched with the potential PET-MAD (PET-MAD-S 1.6, learned from r²SCAN without spin), with D3(BJ) added. From 18 choices of reacting atoms it relaxed 207 poses with the bonds half made, tried to climb from 32 of them to saddles, and drove the bonds from 20 other starts, and found 14 paths, repeats included. The choices were of these sorts: with the molecule's Ru brought to an O atom bonded to three Ru, and its C to a Ru atom bonded to nine Ru; with the molecule's Ru brought to an O atom bonded to three Ru, and its C to a Ru atom bonded to one O and nine Ru; over one Ru atom; with the molecule's Ru brought to a Ru atom bonded to one O and nine Ru, and its C to a Ru atom bonded to nine Ru; with the molecule's Ru brought to a Ru atom bonded to nine Ru, and its C to a Ru atom bonded to one O and nine Ru; with the molecule's Ru brought to a Ru atom bonded to one O and nine Ru, and its C to a Ru atom bonded to one O and nine Ru; with only the ligand brought to a Ru atom bonded to nine Ru. A second learned potential made 187 further searches for saddles and relaxed 200 poses of the adsorbed gas. 6 of the lowest paths were then tried in DFT. The record gives one that runs downhill from the gas if there is one, and otherwise the lowest, preferring those without side reactions. Each saddle has a negative curvature in DFT, and was followed down on both sides. A lower path, or another reaction altogether, may exist. Any barrier between the gas and the path's start wasn't searched for in DFT.", "zero_point_terms": "They are harmonic, from the vibrations of 5 atoms at and around the reacting bonds, with all the others held. Each is for r²SCAN+rVV10's own states, and needn't suit a method whose value is between others. None is given for a value whose free molecule isn't wholly among those atoms.", "warnings": "The optimiser's points go through the program's interface for dynamics, which can warn of a trajectory's energy whenever the search jumps to an unrelated structure. A real change of electronic state at a given structure shows against its single point, and is then listed as a doubt."}, "known_errors": ["This sort of step missed our check against measurements. Against 10 barriers from the gas to the dissociation of H₂, CH₄ and NH₃ on elemental metals, derived from experiments, r²SCAN+rVV10 was off by 0.34 eV on average (55% of their mean size), and too low in 9. Of 24 differences over 0.3 eV between those cases, r²SCAN+rVV10 had the right sign in 24, and was off by 0.26 eV (35%) on average. Most of the references are for a rigid face, where ours relaxes. That of H₂ on Ru is on the way in from the gas, where ours is a later saddle. No precursor was checked.", "In 97 random steps of this kind, searched with one potential, a second search with twice the tries found a path more than 0.1 eV lower, or one with no barrier, in 16, where barriers averaged 0.9 eV. Three slower ones hadn't ended, and neither search can find a mechanism that wasn't among its routes.", "On our structures, mostly of non-metals, VASP's single points repeated 133 of r²SCAN+rVV10's barriers to 0.008 eV on average (1% of their mean size), and 159 reaction energies to 0.012 eV (1%). A finer k-mesh moved such values by under 0.01 eV on average (under 1%), and by 0.17 eV at most.", "Energies are electronic ones, extrapolated to no smearing, with no zero-point, thermal or entropy terms and no spin–orbit coupling. They hold for this slab and coverage, and the slab's size wasn't varied for this case."], "reacting_bonds": {"site_and_mechanism": "with the molecule's Ru brought to a Ru atom bonded to one O and nine Ru, and its C to a Ru atom bonded to nine Ru", "bonds_to_break": ["Ru69–C86"], "pairs_that_the_search_drew_together": ["Ru69–Ru52", "C86–Ru64"]}, "outcome": "One saddle was found on the path.", "values": [{"quantity": "barrier", "definition": "The energy of the saddle less that of the path's start.", "eV": null}, {"quantity": "saddle's energy from the gas", "definition": "The energy of the saddle less that of the reactants apart. It's negative where the saddle lies below the gas's level.", "eV": {"r²SCAN+rVV10": -2.93, "rev-vdW-DF2": -2.45, "RPBE": 0.32}, "agreement": "The slab's 2 methods with dispersion agree on the sign, and span 0.48 eV, or 16% of r²SCAN+rVV10's value. RPBE, without dispersion, has the opposite sign to r²SCAN+rVV10."}, {"quantity": "reverse barrier", "definition": "The energy of the saddle less that of the path's end.", "eV": {"r²SCAN+rVV10": 0.71, "rev-vdW-DF2": 0.6, "RPBE": 0.71}, "agreement": "The slab's 2 methods with dispersion span 0.11 eV, or 15% of r²SCAN+rVV10's value.", "zero_point_term_to_add_eV": {"r²SCAN+rVV10": -0.03}}, {"quantity": "adsorption energy", "definition": "The energy of the path's start less that of the reactants apart. It's negative where the gas binds, before it reacts. Only places near the reacting sites were searched.", "eV": {"r²SCAN+rVV10": -3.73, "rev-vdW-DF2": -3.09, "RPBE": -0.27}, "agreement": "The slab's 2 methods with dispersion agree on the sign, and span 0.64 eV, or 17% of r²SCAN+rVV10's value. RPBE, without dispersion, has the same sign as r²SCAN+rVV10."}, {"quantity": "reaction energy", "definition": "The energy of the path's end less that of the reactants apart. It's negative where the step releases energy. The product is the minimum in which this path ends, and may not be the lowest.", "eV": {"r²SCAN+rVV10": -3.64, "rev-vdW-DF2": -3.04, "RPBE": -0.38}, "agreement": "The slab's 2 methods with dispersion agree on the sign, and span 0.60 eV, or 16% of r²SCAN+rVV10's value. RPBE, without dispersion, has the same sign as r²SCAN+rVV10."}, {"quantity": "reaction energy to the lowest product found", "definition": "The same equation's energy, to the lowest product of a separate search over sites and conformers, which a learned potential proposed and DFT relaxed. No path to that product was calculated. This case's series take this value. Its route or site, before it relaxed: with the molecule's Ru brought to an O atom bonded to three Ru, and its C to a Ru atom bonded to nine Ru. In it O66 is bonded to Ru63, Ru52 and Ru51; C88 is bonded to O89 and Ru64.", "eV": {"r²SCAN+rVV10": -4.04, "rev-vdW-DF2": -3.42, "RPBE": -0.8}, "agreement": "The slab's 2 methods with dispersion agree on the sign, and span 0.62 eV, or 15% of r²SCAN+rVV10's value. RPBE, without dispersion, has the same sign as r²SCAN+rVV10."}], "rate_constants": {"about": "log₁₀ of rates in s⁻¹ over one saddle at one site, by harmonic transition-state theory. Each takes its method's energies, and r²SCAN+rVV10's quantum vibrations of the atoms that the zero-point terms cover, with those under 50 cm⁻¹ raised to that. The spread is that of the methods with dispersion. It isn't the whole error, since tunnelling, other paths, anharmonic motion and the other atoms' entropy are left out. None is given where a barrier is too low for the theory, or from a molecule that the method binds by under 3kT. They haven't been checked against measurements, and aren't rates of growth or etching.", "tables": [{"of": "Backwards from the path's end over the saddle.", "rates": [{"celsius": 100, "log10_per_second": {"r²SCAN+rVV10": 3.4, "rev-vdW-DF2": 4.9, "RPBE": 3.4}, "spread_in_decades": 1.5}, {"celsius": 200, "log10_per_second": {"r²SCAN+rVV10": 5.3, "rev-vdW-DF2": 6.5, "RPBE": 5.4}, "spread_in_decades": 1.2}, {"celsius": 300, "log10_per_second": {"r²SCAN+rVV10": 6.6, "rev-vdW-DF2": 7.6, "RPBE": 6.7}, "spread_in_decades": 1.0}, {"celsius": 400, "log10_per_second": {"r²SCAN+rVV10": 7.5, "rev-vdW-DF2": 8.4, "RPBE": 7.6}, "spread_in_decades": 0.9}]}]}, "states": {"about": "All of these are r²SCAN+rVV10's, unless a key names another method. An atom's number is its place in the cell, and a bonded neighbour is any atom within about 1.3 times the sum of the covalent radii, which at a saddle can be a mere contact. Energies count from the surface before the step, with any arriving gas far away. An imaginary wavenumber is from DFT's curvature along a direction that the optimiser's model gave, so its size is a lower limit. Stiff vibrations are the harmonic ones above 1300 cm⁻¹, of the atoms around the reacting bonds alone. Where a molecule has no bound empty level, its LUMO is a state of its box. A d band's centre is taken from 10 eV below the Fermi level to 5 eV above. The dipole is the whole cell's, and is positive where its positive end is on top.", "in_order": [{"state": "the surface before the step", "is": "a minimum", "bonded_neighbours_Å": {"Ru52": "O66 2.00, 9 Ru at 2.54 to 2.86", "Ru64": "9 Ru at 2.55 to 2.70"}, "bader_charges_e": {"Ru52": 0.24, "Ru64": -0.01}, "work_function_eV": 5.29, "d_band_centres_from_the_fermi_level_eV": {"Ru52": -1.88, "Ru64": -1.7}, "dipole_e_Å": -0.09}, {"state": "the arriving gas", "is": "a molecule of RuC₉H₁₀O₃", "lengths_Å": {"Ru69–C86": 1.91}, "stiff_vibrations_per_cm": [2051], "bonded_neighbours_Å": {"Ru69": "C88 1.91, C86 1.91, C90 1.91, C75 2.20, C70 2.20, C73 2.21, C71 2.21", "C86": "O87 1.15, Ru69 1.91"}, "bader_charges_e": {"Ru69": 0.87, "C86": 0.99}, "homo_lumo_gap_eV": {"r²SCAN+rVV10": 4.22}}, {"state": "the path's start", "is": "a minimum", "energy_eV": -3.73, "lengths_Å": {"Ru69–C86": 2.0, "Ru69–Ru52": 2.73, "C86–Ru64": 2.17}, "stiff_vibrations_per_cm": [1472], "bonded_neighbours_Å": {"Ru52": "O66 2.05, C88 2.19, C86 2.19, 10 Ru at 2.71 to 2.80", "Ru64": "O87 2.14, C86 2.17, 9 Ru at 2.55 to 2.75", "Ru69": "C90 1.95, C86 2.00, C88 2.00, C70 2.20, C75 2.20, C71 2.22, C73 2.23, Ru49 2.72, Ru53 2.72, Ru52 2.73", "C86": "O87 1.24, Ru69 2.00, Ru64 2.17, Ru52 2.19, Ru49 2.22"}, "bader_charges_e": {"Ru52": 0.42, "Ru64": 0.21, "Ru69": 0.81, "C86": 0.44, "sum over the atoms from the gas": -1.21}, "work_function_eV": 4.2, "dipole_e_Å": 0.51, "other_bonds_since_the_reactants": "Ru49–Ru69, Ru49–C86, Ru49–C90, Ru52–C86, Ru52–C88, Ru53–Ru69, Ru53–C88, Ru53–C90 and 5 more formed"}, {"state": "the saddle", "is": "a saddle", "energy_eV": -2.93, "lengths_Å": {"Ru69–C86": 2.24, "Ru69–Ru52": 2.74, "C86–Ru64": 2.08}, "imaginary_wavenumber_per_cm": 159, "stiff_vibrations_per_cm": [1728], "bonded_neighbours_Å": {"Ru52": "O66 2.05, C88 2.11, 10 Ru at 2.65 to 2.80", "Ru64": "C86 2.08, 9 Ru at 2.56 to 2.74", "Ru69": "C90 1.96, C88 2.01, C75 2.20, C70 2.21, C86 2.24, C73 2.24, C71 2.26, Ru49 2.69, Ru52 2.74, Ru53 2.81", "C86": "O87 1.18, Ru64 2.08, Ru69 2.24"}, "bader_charges_e": {"Ru52": 0.35, "Ru64": 0.1, "Ru69": 0.73, "C86": 0.74, "sum over the atoms from the gas": -0.96}, "work_function_eV": 4.21, "dipole_e_Å": 0.5, "other_bonds_since_the_reactants": "Ru49–Ru69, Ru49–C90, Ru52–C88, Ru53–Ru69, Ru53–C88, Ru53–C90, Ru54–C90, Ru54–O91 and 2 more formed"}, {"state": "the path's end", "is": "a minimum", "energy_eV": -3.64, "lengths_Å": {"Ru69–C86": 3.46, "Ru69–Ru52": 2.74, "C86–Ru64": 1.87}, "stiff_vibrations_per_cm": [1959], "bonded_neighbours_Å": {"Ru52": "O66 2.04, C88 2.21, 10 Ru at 2.66 to 2.80", "Ru64": "C86 1.87, 9 Ru at 2.67 to 2.72", "Ru69": "C90 1.93, C88 1.97, C75 2.15, C73 2.21, C70 2.22, C71 2.26, Ru49 2.70, Ru52 2.74, Ru53 2.77", "C86": "O87 1.16, Ru64 1.87"}, "bader_charges_e": {"Ru52": 0.29, "Ru64": 0.13, "Ru69": 0.69, "C86": 0.9, "sum over the atoms from the gas": -0.87}, "work_function_eV": 4.25, "dipole_e_Å": 0.48, "other_bonds_since_the_reactants": "Ru49–Ru69, Ru49–C90, Ru52–C88, Ru53–Ru69, Ru53–C88, Ru53–C90, Ru54–C90, Ru54–O91 and 2 more formed"}]}, "structures": {"about": "Positions in Å of the reacting groups and the atoms that hold them, with the vacuum along +z. The slab is periodic in its plane, so two bonded atoms may be printed a cell apart. The minima and saddles are r²SCAN+rVV10's.", "the path's start": "Ru49 -4.04 10.12 12.54; Ru52 -2.70 7.77 12.58; Ru53 -1.36 10.12 12.54; Ru54 -2.70 12.50 12.28; Ru56 0.04 7.77 12.27; Ru64 -5.43 7.77 12.27; Ru69 -2.70 9.38 14.79; C70 -4.04 10.00 16.42; C71 -3.42 8.78 16.81; C72 -4.20 7.54 17.13; C73 -1.99 8.77 16.81; C74 -1.22 7.52 17.13; C75 -1.36 9.99 16.42; H76 -5.10 9.97 16.19; H77 -3.67 10.96 16.77; H78 -5.25 7.67 16.89; H79 -3.83 6.66 16.61; H80 -4.11 7.34 18.21; H81 -1.61 6.65 16.61; H82 -1.29 7.34 18.21; H83 -0.17 7.64 16.88; H84 -0.29 9.95 16.20; H85 -1.72 10.95 16.77; C86 -4.26 8.43 13.97; O87 -5.29 7.89 14.40; C88 -1.14 8.43 13.97; O89 -0.11 7.88 14.40; C90 -2.70 11.18 14.05; O91 -2.70 12.35 14.44", "the saddle": "Ru49 -4.03 10.13 12.45; Ru52 -2.69 7.79 12.45; Ru53 -1.38 10.11 12.56; Ru54 -2.69 12.50 12.28; Ru56 0.04 7.78 12.27; Ru64 -5.34 7.81 12.35; Ru69 -2.92 9.26 14.75; C70 -4.08 10.10 16.43; C71 -3.49 8.89 16.91; C72 -4.28 7.77 17.52; C73 -2.08 8.78 16.77; C74 -1.35 7.53 17.16; C75 -1.42 9.92 16.21; H76 -5.16 10.12 16.32; H77 -3.63 11.07 16.63; H78 -5.34 7.98 17.50; H79 -4.10 6.82 17.03; H80 -3.95 7.67 18.56; H81 -1.83 6.63 16.76; H82 -1.35 7.44 18.25; H83 -0.32 7.55 16.82; H84 -0.39 9.81 15.91; H85 -1.71 10.92 16.49; C86 -4.88 8.24 14.33; O87 -5.72 8.03 15.13; C88 -1.31 8.37 13.94; O89 -0.29 7.82 14.39; C90 -2.79 11.06 13.99; O91 -2.77 12.22 14.42", "the path's end": "Ru49 -4.02 10.11 12.47; Ru52 -2.70 7.80 12.44; Ru53 -1.38 10.11 12.54; Ru54 -2.70 12.49 12.28; Ru56 0.03 7.77 12.26; Ru64 -5.39 7.79 12.41; Ru69 -2.83 9.28 14.74; C70 -4.23 9.84 16.37; C71 -3.50 8.71 16.82; C72 -4.14 7.42 17.23; C73 -2.07 8.78 16.76; C74 -1.22 7.60 17.13; C75 -1.51 10.01 16.28; H76 -5.29 9.73 16.23; H77 -3.90 10.85 16.60; H78 -5.21 7.54 17.35; H79 -3.96 6.62 16.51; H80 -3.71 7.10 18.18; H81 -1.58 6.67 16.69; H82 -1.25 7.48 18.22; H83 -0.19 7.75 16.83; H84 -0.45 10.02 16.05; H85 -1.91 10.96 16.60; C86 -5.89 7.76 14.22; O87 -6.33 7.73 15.29; C88 -1.23 8.42 13.97; O89 -0.21 7.85 14.38; C90 -2.77 11.06 14.01; O91 -2.74 12.23 14.42"}, "run_times": ["search for the step's paths with the learned potential PET-MAD and D3(BJ) (91 atoms): 4,441 s on 16 vCPUs (AMD EPYC).", "first guesses at the step's saddles with the learned potential PET-MAD and D3(BJ) (91 atoms): 445 s on 16 vCPUs (AMD EPYC).", "searches for saddles and their ends with a learned potential, and not DFT, 3 runs (91 atoms): 40 to 795 s each on one shared H100.", "turning groups about their bonds, with no energies: 2 s on 4 vCPUs (AMD EPYC).", "relaxations with a learned potential, and not DFT, 2 runs (91 atoms): 22 to 87 s each on one shared H100.", "checks of the proposed structures with the learned potential PET-MAD and D3(BJ), 2 runs (91 atoms): 46 to 231 s each on 8 vCPUs (AMD EPYC).", "r²SCAN+rVV10 relaxation in our DFT code, with the learned potential PET-MAD choosing the steps, 7 runs (68 to 91 atoms): 155 to 710 s each on 16 vCPUs (AMD EPYC, Intel Xeon).", "r²SCAN+rVV10 single point in our DFT code, with a search for lower electronic states, 10 runs (68 to 91 atoms): 679 to 1,474 s each on 16 vCPUs (AMD EPYC).", "r²SCAN+rVV10 relaxation of a molecule in our DFT code, with the learned potential PET-MAD choosing the steps (23 atoms): 62 s on 16 vCPUs (AMD EPYC).", "r²SCAN+rVV10 single point of a molecule in our DFT code, with a search for lower electronic states (23 atoms): 45 s on 16 vCPUs (AMD EPYC).", "r²SCAN+rVV10 search for saddles and their ends in our DFT code, with the learned potential PET-MAD choosing the steps (91 atoms): 3,996 s on 16 vCPUs (AMD EPYC).", "search for the lowest product with the learned potential PET-MAD and D3(BJ) (91 atoms): 471 s on 16 vCPUs (AMD EPYC).", "rev-vdW-DF2 single point in our DFT code, with a search for lower electronic states, 2 runs (68 to 91 atoms): 278 to 397 s each on 16 vCPUs (AMD EPYC).", "RPBE single point in our DFT code, with a search for lower electronic states, 2 runs (68 to 91 atoms): 308 to 350 s each on 16 vCPUs (AMD EPYC).", "rev-vdW-DF2 single point of a molecule in our DFT code, with a search for lower electronic states (23 atoms): 27 s on 16 vCPUs (AMD EPYC).", "RPBE single point of a molecule in our DFT code, with a search for lower electronic states (23 atoms): 22 s on 16 vCPUs (AMD EPYC).", "rev-vdW-DF2 single points on 3 structures in our DFT code, with a search for lower electronic states (91 atoms): 1,271 s on 16 vCPUs (AMD EPYC).", "RPBE single points on 3 structures in our DFT code, with a search for lower electronic states (91 atoms): 967 s on 16 vCPUs (AMD EPYC).", "r²SCAN+rVV10 force constants by finite differences in our DFT code, 5 runs (23 to 91 atoms): 107 to 1,421 s each on 16 vCPUs (AMD EPYC)."]}